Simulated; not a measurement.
{"formula": "ZrTi5Pd6", "space_group": "Cmmm", "property": "a calculation that gave no result", "of": {"calculation": "magnetocrystalline anisotropy", "settings": {"functional": "r2SCAN", "self-consistent": false}}, "method": {"name": "magnetocrystalline anisotropy, for the crystal as relaxed in r²SCAN", "program": "dft"}, "notes": ["The remaining notes are on the crystal's structure and ground state.", "r²SCAN can give a metal moments that are too large, or that the real one lacks, and can choose the wrong order."], "structure": {"cell": {"a": 4.063, "b": 12.171, "c": 7.732}, "sites": [["Zr", "2a", 0, 0, 0], ["Ti", "2d", 0, 0, 0.5], ["Ti", "4i", 0, 0.3245, 0], ["Ti", "4j", 0, 0.3339, 0.5], ["Pd", "4l", 0, 0.5, 0.256], ["Pd", "8n", 0, 0.1678, 0.2565]], "relaxed_in": "r²SCAN", "starting_structure": "a calculated one from the Alexandria database"}, "ground_state": {"method": "r²SCAN", "program": "dft", "energy_above_hull_meV_per_atom": 57, "magnetic_order": "ferrimagnetic", "kind_of_order_is_decided_in_this_method": false}, "notes_on_the_results": {"notes": ["The anisotropy is not settled, since the spins' response to spin–orbit coupling could not be solved."]}, "run_times": {"this_calculation": ["r²SCAN single point with force-theorem magnetic anisotropy, stopped by an error (12 atoms, 270 k-points, spin-polarised): 57 s on 16 vCPUs (Intel Xeon)."]}}